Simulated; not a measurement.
{"formula": "GeB2O5", "space_group": "P1", "property": "refractive index and optical absorption", "method": {"name": "r²SCAN+rVV10 by independent particles, moved to HSE06's gap, without excitons, local fields, phonons or spin–orbit coupling", "program": "dft", "known_error": "In our tests on 54 crystals with direct gaps over 1.2 eV, it missed the refractive index measured below the gap by 3% on average, while Abbe numbers were about a quarter too high, and absorption near the edge was often only half the measured."}, "notes": ["Local fields would lower the index and the absorption most for light polarised perpendicular to its layers. In our tests on four layered semiconductors, that index less the one within the layers was 0.2 to 0.6 too high, so a large birefringence may be half the real one, and a small one many times too small or of the wrong sign.", "The onsets share the error of HSE06's gap. In our tests on 19 crystals other than halides to which it gave over 6 eV, HSE06 missed the measured gap, mostly an edge of absorption, by 0.65 eV on average, and was usually too narrow.", "The remaining notes are on the crystal's structure and ground state.", "The gap in r²SCAN+rVV10 is typically 20 to 30% too narrow, by our tests."], "caution": "The crystal's structure or ground state is in some doubt; see the notes after the results.", "values": {"refractive_index_at_long_wavelengths": 1.56, "electronic_permittivity": 2.43, "refractive_index_at_589_nm": 1.57, "refractive_index_at_589_nm_by_polarisation": {"at 52° from c": 1.51, "at 48° from b": 1.59, "at 34° from a": 1.61}, "birefringence_at_long_wavelengths": 0.105, "birefringence_at_589_nm": 0.108, "abbe_number": 70, "onset_of_direct_absorption_at_1_per_μm_eV": 7.19, "onset_above_band_gap_eV": 0.41, "onset_of_direct_absorption_at_10_per_μm_eV": 7.91, "direct_absorption_at_589_nm_per_μm": 0, "efficiency_of_an_ideal_solar_cell_0.5_μm_thick_by_direct_absorption_percent": 0.0}, "structure": {"cell": {"a": 4.942, "b": 5.247, "c": 4.454, "alpha": 87.16, "beta": 71.11, "gamma": 67.9}, "sites": [["Ge", "1a", 0, 0, 0], ["B", "1a", 0.6143, 0.8523, 0.811], ["B", "1a", 0.9038, 0.5314, 0.1252], ["O", "1a", 0.3656, 0.9027, 0.7079], ["O", "1a", 0.7433, 0.5968, 0.913], ["O", "1a", 0.7078, 0.063, 0.834], ["O", "1a", 0.9724, 0.2734, 0.2312], ["O", "1a", 0.9944, 0.717, 0.233]], "relaxed_in": "r²SCAN+rVV10", "starting_structure": "a calculated one from the Alexandria database"}, "ground_state": {"method": "r²SCAN+rVV10", "program": "dft", "energy_above_hull_meV_per_atom": 125, "magnetic_order": "none"}, "notes_on_the_results": {"notes": ["Every transition is moved up by 1.37 eV, which makes the least direct gap 6.86 eV, as in HSE06. The band gap in HSE06 is 6.79 eV, and without phonons nothing is absorbed between the two.", "The transition across r²SCAN+rVV10's least direct gap, at Γ, is weak: its Kane energy 2|p|²/m is 0.21 eV, as a mean over polarisations. The first transition at that point whose mean Kane energy is 1 eV or more lies 0.73 eV higher.", "Direct absorption that is under 1 per μm, but can still matter in a thick piece, begins at the least direct gap of 6.86 eV.", "Some polarisation reaches 1 per μm at 7.02 eV, and at 7.36 eV all of them do, a spread of 0.35 eV. The first polarisation lies nearly perpendicular to the bc plane and the last at 28° from c, 74° apart.", "Up to 14 eV, the mean ε₂, smoothed, has peaks of 2.5 at 10.2 eV and 2.5 at 10.7 eV.", "The remaining notes are on the crystal's structure and ground state.", "The crystal's relaxation moved far from the starting structure."]}, "run_times": {"this_property": ["HSE06 single point with band energies (8 atoms, 60 k-points, bands at 6 k-points): 16 s on 16 vCPUs (AMD EPYC).", "r²SCAN+rVV10 single point with independent-particle optics, 2 runs (8 atoms, 175 k-points): 26 s (1 k-point for the optics, 16 empty bands) and 2.5 min (24 empty bands) on 4 vCPUs (AMD EPYC).", "Together these used 16 vCPU-minutes."]}}